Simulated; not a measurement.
{"formula": "Sr2LaMn2O7", "space_group": "I4mm", "property": "plasma frequency and Fermi velocity", "method": {"name": "r²SCAN+U (U = 1.7 eV on Mn)", "program": "The DFT code and BoltzTraP2 26.3.1", "known_error": "In our tests on 28 metals, its plasma frequencies missed the measured ones by 13% in the median and were mostly too high, most of all in the magnets Fe and FeSn, at 1.7 and 2.6 times the measured."}, "notes": ["BoltzTraP2 interpolated the bands from 1014 irreducible k-points. The sums over the Fermi surface are at 300 K, without spin–orbit coupling. The plasma frequency is Drude's, unscreened. All electrons are taken to have one mean free path λ, which isn't calculated. Correlations that make electrons heavier are left out.", "These figures depend on the U, and this method can leave a real Mott insulator metallic.", "These are the figures of the magnetic order that is given, and can change much with that order.", "The remaining notes are on the crystal's structure and ground state.", "r²SCAN+U can choose the wrong magnetic order, or give one to a crystal that really has none."], "caution": "The crystal's structure or ground state is in some doubt; see the notes after the results.", "structure": {"cell": {"a": 3.877, "c": 20.011}, "sites": [["Sr", "2a", 0, 0, 0], ["Sr", "2a", 0, 0, 0.1762], ["La", "2a", 0, 0, 0.3636], ["Mn", "2a", 0, 0, 0.5828], ["Mn", "2a", 0, 0, 0.7755], ["O", "2a", 0, 0, 0.4811], ["O", "2a", 0, 0, 0.6811], ["O", "2a", 0, 0, 0.8759], ["O", "4b", 0, 0.5, 0.0835], ["O", "4b", 0, 0.5, 0.2813]], "relaxed_in": "r²SCAN+U (U = 1.7 eV on Mn)", "starting_structure": "a calculated one from the Materials Project"}, "values": {"plasma_frequency_eV": 2.74, "rms_fermi_velocity_1e5_m_per_s": 6.85, "resistivity_times_mean_free_path_1e-16_ohm_m2": 45.1, "lowest_plasma_frequency_eV": 0.41, "highest_plasma_frequency_eV": 3.35, "resistivity_times_mean_free_path_along_best_axis_1e-16_ohm_m2": 30.4, "resistivity_times_mean_free_path_along_worst_axis_1e-16_ohm_m2": null, "spin_polarisation_of_current_percent": 100}, "ground_state": {"method": "r²SCAN+U", "program": "dft", "energy_above_hull_meV_per_atom": 21, "magnetic_order": "ferromagnetic", "kind_of_order_is_decided_in_this_method": false}, "notes_on_the_results": {"notes": ["The plasma frequency is 3.35 eV in the ab plane and 0.41 along c, with a root mean square of 2.74.", "The resistivity times λ is 30.4 × 10⁻¹⁶ Ω m² in the ab plane and 1700 along c, with a harmonic mean of 45.1. A product of over 999 isn't given as a value, since it is only rough, and the k-mesh's noise can make it far too low.", "The mean plasma frequency is 2.74 eV for the majority spin and 0.00 eV for the minority spin, which add in squares. In these sums the two spins have 0.08 and 0.00 states per eV and atom. With one relaxation time, the current's spin polarisation is 100%, in favour of the majority spin.", "The remaining notes are on the crystal's structure and ground state.", "The crystal's relaxation began in space group Cm with 24 atoms in the primitive cell, and ended within 0.03 Å of the higher symmetry of space group I4mm.", "The crystal lies 21 meV per atom above another structure of this formula, one from the Materials Project in space group I4/mmm.", "The magnetic order is undecided, since the lowest states are too close to rank with confidence.", "The crystal comes out as a metal with its U, which suits insulators: a U favours moments, and an order of charges or orbitals that would open a gap can be missed."]}, "run_times": {"this_property": ["r²SCAN+U single point with band energies, 6 runs (12 atoms, 675 k-points, spin-polarised): from 62 s (bands at 138 k-points) to 2.1 min (bands at 507 k-points) on 16 vCPUs (Intel Xeon), summing to 8.9 min.", "BoltzTraP2, band interpolation and Boltzmann transport, 3 runs (12 atoms, 3 bands): from 3 s (138 irreducible k-points) to 5 s (1,014 irreducible k-points) on 4 vCPUs (AMD EPYC), summing to 12 s.", "Together these used 2.4 vCPU-hours."]}}